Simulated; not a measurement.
{"formula": "CaZrGeO5", "space_group": "P-1", "property": "Seebeck coefficient against doping and temperature", "of": {"carriers": "electrons"}, "method": {"name": "Boltzmann equation at a constant relaxation time, on r²SCAN's bands with spin–orbit coupling", "program": "The DFT code and BoltzTraP2 26.3.1"}, "notes": ["BoltzTraP2 interpolated the bands from 638 k-points that symmetry leaves distinct, and misses further points near the edges by about 2 meV.", "Each mass is that of one parabolic band with as many electrons and the same conductivity or Seebeck coefficient.", "The values without an axis are for grains of all orientations side by side. In so low a symmetry the axes are the conductivity's principal ones, which are found anew at each doping and temperature.", "While one sign of carrier conducts, the coefficient depends on how the relaxation time changes with energy, and not on its length. The second set of values has scattering in proportion to the density of states, which in doped crystals missed measurements by more, nearly always falling short, and sometimes had the wrong sign.", "The highest power factor is sought among the dopings of 10¹⁷ to 10²¹ per cm³ that give the coefficient the carriers' own sign, and leave the Fermi level within 0.5 eV of the gap.", "Doping only moves the Fermi level in the static crystal's bands, which is crude at 10²¹ per cm³. Phonon drag and polarons are left out, and whether the crystal can be so doped or so heated isn't calculated.", "The remaining notes are on the crystal's structure and ground state.", "The gap in r²SCAN is typically 20 to 30% too narrow, by our tests."], "caution": "Some of these results are doubtful; see the notes after them.", "structure": {"cell": {"a": 5.579, "b": 5.79, "c": 7.469, "alpha": 104.42, "beta": 101.78, "gamma": 107.29}, "sites": [["Ca", "2i", 0.3462, 0.6811, 0.2052], ["Zr", "1a", 0, 0, 0], ["Zr", "1b", 0, 0, 0.5], ["Ge", "2i", 0.3148, 0.6747, 0.7508], ["O", "2i", 0.0734, 0.6627, 0.8728], ["O", "2i", 0.1028, 0.9303, 0.2509], ["O", "2i", 0.2829, 0.3748, 0.6045], ["O", "2i", 0.3112, 0.891, 0.6251], ["O", "2i", 0.3975, 0.2459, 0.0567]], "relaxed_in": "r²SCAN", "starting_structure": "a calculated one from the Materials Project"}, "values": {"net_doping_per_cm3": [1e+18, 1e+19, 1e+20, 1e+21], "seebeck_coefficient_microvolt_per_K": {"300 K": [-421, -229, -79, -20], "600 K": [-514, -318, -141, -41], "900 K": [-570, -373, -187, -61]}, "seebeck_coefficient_with_scattering_by_density_of_states_microvolt_per_K": {"300 K": [-368, -181, -45, 10], "600 K": [-457, -262, -90, 14], "900 K": [-508, -311, -127, 10]}, "seebeck_coefficient_by_axis_microvolt_per_K": {"best conducting": {"300 K": [-421, -230, -79, -22], "600 K": [-514, -319, -142, -46], "900 K": [-572, -375, -190, -68]}, "second": {"300 K": [-421, -229, -79, -22], "600 K": [-514, -318, -142, -43], "900 K": [-571, -374, -189, -63]}, "third": {"300 K": [-420, -228, -77, -12], "600 K": [-511, -315, -137, -24], "900 K": [-564, -367, -180, -40]}}, "conductivity_over_relaxation_time_1e18_per_ohm_m_s": {"300 K": [0.048, 0.48, 4.4, 26], "600 K": [0.044, 0.44, 4.1, 25], "900 K": [0.04, 0.4, 3.8, 23]}, "conductivity_over_relaxation_time_by_axis_1e18_per_ohm_m_s": {"best conducting": {"300 K": [0.059, 0.59, 5.4, 34], "600 K": [0.055, 0.54, 5.1, 33], "900 K": [0.05, 0.5, 4.7, 31]}, "second": {"300 K": [0.05, 0.49, 4.5, 29], "600 K": [0.046, 0.46, 4.3, 28], "900 K": [0.042, 0.42, 3.9, 26]}, "third": {"300 K": [0.036, 0.35, 3.2, 16], "600 K": [0.032, 0.32, 2.9, 15], "900 K": [0.029, 0.29, 2.6, 14]}}, "fermi_level_above_the_conduction_band_bottom_eV": {"300 K": [-0.06, 0.01, 0.12, 0.47], "600 K": [-0.18, -0.06, 0.1, 0.45], "900 K": [-0.32, -0.14, 0.07, 0.42]}, "conductivity_mass_in_electron_masses": {"300 K": [0.58, 0.59, 0.65, 1.1], "600 K": [0.63, 0.64, 0.69, 1.1], "900 K": [0.7, 0.7, 0.75, 1.2]}, "seebeck_mass_in_electron_masses": {"300 K": [0.57, 0.57, 0.59, 0.67], "600 K": [0.58, 0.59, 0.6, 0.68], "900 K": [0.6, 0.6, 0.62, 0.69]}, "highest_power_factor_over_relaxation_time_1e10_W_per_m_K2_s": {"300 K": 3.1, "600 K": 8.1, "900 K": 14}, "doping_at_that_power_factor_per_cm3": {"300 K": 4e+19, "600 K": 1e+20, "900 K": 2e+20}, "seebeck_coefficient_at_that_power_factor_microvolt_per_K": {"300 K": -136, "600 K": -141, "900 K": -147}, "gap_of_these_bands_eV": 4.53}, "ground_state": {"method": "r²SCAN", "program": "dft", "energy_above_hull_meV_per_atom": 10, "magnetic_order": "none"}, "notes_on_the_results": {"notes": ["The bands have a gap of 4.53 eV, against a gap of 4.53 eV without spin–orbit coupling.", "Within 0.3 eV of their bottom, the conduction bands have minima at Γ (one valley)."], "on_the_method": {"known_error": "In our only tests with gaps over 1 eV in r²SCAN, on three oxides and TiCoSb, whose gaps reach 2.2 eV, it fell short of all 14 measured coefficients, typically by a third."}}, "run_times": {"this_property": ["r²SCAN+SOC single point with band energies, 4 runs (16 atoms, 48 k-points): from 38 s (bands at 106 k-points) to 1.7 min (bands at 270 k-points) on 16 vCPUs (AMD EPYC), summing to 4.0 min.", "BoltzTraP2, band interpolation and Boltzmann transport (16 atoms, 15 bands, 638 irreducible k-points): 13 s on 4 vCPUs (AMD EPYC).", "BoltzTraP2, band interpolation and search for valleys (16 atoms, 15 bands, 638 irreducible k-points): 7 s on 4 vCPUs (AMD EPYC).", "Together these used 65 vCPU-minutes."]}}